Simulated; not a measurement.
{"formula": "MoNi2Pt6", "space_group": "C2/m", "property": "Bader charges", "method": {"name": "r²SCAN, with Bader's analysis of the density", "program": "our DFT code", "known_error": "In our tests on over 100 crystals, our DFT code's and VASP's mean charges of an element differed by 0.01 e in the median, and by about 0.3 e at most, in perchlorates, where our DFT code's match a calculation with all the electrons."}, "notes": ["Sites are numbered by element in the order of the structure's list, and are given only where an element's atoms differ by 0.05 e or more.", "A Bader charge is not an oxidation state: in a salt it's usually smaller, and in an alloy it also counts how the atoms share the space.", "Our own script averages the atoms' charges, and gives any maximum of the density on a bond between two like atoms of a non-metal or metalloid to those atoms.", "Electrons between the atoms, as in an electride, count as an atom's unless the density has a maximum there.", "The values leave out spin–orbit coupling."], "structure": {"cell": {"a": 8.628, "b": 3.827, "c": 8.2, "beta": 108.62}, "sites": [["Mo", "2a", 0, 0, 0], ["Ni", "4i", 0.3416, 0, 0.7859], ["Pt", "4i", 0.002, 0, 0.678], ["Pt", "4i", 0.3319, 0, 0.4444], ["Pt", "4i", 0.3341, 0, 0.1061]], "relaxed_in": "r²SCAN", "starting_structure": "a calculated one from the Alexandria database"}, "values": {"mean_charges_e": {"Mo": 1.21, "Ni": 0.27, "Pt": -0.29}, "charges_of_unlike_sites_e": {"Pt1": -0.27, "Pt2": -0.14, "Pt3": -0.46}, "mean_basin_volumes_Å3": {"Mo": 12.1, "Ni": 10.3, "Pt": 15.9}}, "ground_state": {"method": "r²SCAN", "program": "our DFT code", "energy_above_hull_meV_per_atom": 40, "magnetic_order": "none"}, "run_times": {"this_property": ["Our DFT code, r²SCAN single point with Bader charges (9 atoms, 675 k-points): 22 s on 16 vCPUs (AMD EPYC)."]}}